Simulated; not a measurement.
{"formula": "C24H36CoN2O8", "space_group": "P1", "property": "relaxed structure and formation energy", "method": {"name": "r²SCAN+rVV10", "program": "dft", "known_error": "On molecular and organic crystals with hydrogen in our tests, none with a Hubbard U, it put 14 formation energies 0.1 eV per atom below their measured enthalpies, and made volumes 5% too small, on average. Its competing phases and elements may have used any of our builds. Put on one zero, their energies agreed within 0.13 meV per atom in nine of ten, but about one magnetic run in fifty ended in another state."}, "notes": ["The hull is built from a list of measured and predicted phases of these elements, in the same method. Most of those were relaxed by a learned potential and then loosely by DFT, which in a few left the potential's cell as it was.", "In our tests the cohesive energies of 22 transition metals missed by 0.4 eV per atom on average, and a compound carries its elements' errors in proportion.", "The formation energy leaves out zero-point energy, which matters with so much hydrogen.", "The cohesive energy is relative to free atoms, and not to free molecules.", "An organic compound can lie far above the hull and still keep, since its bonds change only over high barriers.", "The groups are judged by their atoms' distances, and leave out bonds to metals.", "A label such as N1 counts that element's sites, in the structure's order.", "The formation energy is relative to N₂ molecules, H₂ molecules, ferromagnetic fcc Co (lower in r²SCAN+rVV10 than its usual form), graphite and O₂ molecules.", "Our list of phases has no other structure of this formula, so none was compared.", "Without a U, the gap in r²SCAN+rVV10 of a compound with moments on an open d shell can be several times too narrow.", "r²SCAN+rVV10 can choose the wrong magnetic order, or give one to a crystal that really has none."], "caution": "Some of these results are doubtful; see the notes after them.", "structure": {"cell": {"a": 7.092, "b": 8.573, "c": 10.73, "alpha": 71.39, "beta": 82.98, "gamma": 84.19}, "sites": [["N", "1a", -0.0113, -0.01, 0.0011], ["N", "1a", 0.2446, 0.439, 0.7559], ["H", "1a", -0.011, 0.8551, 0.2046], ["H", "1a", 0.0523, 0.6203, 0.8032], ["H", "1a", 0.1815, 0.6285, 0.5798], ["H", "1a", 0.168, 0.8456, 0.9038], ["H", "1a", 0.2157, 0.5231, 0.9214], ["H", "1a", 0.248, 0.4673, 0.4269], ["H", "1a", 0.2938, 0.6732, 0.7697], ["H", "1a", 0.287, 0.9491, 0.6631], ["H", "1a", 0.2948, 0.2845, 0.5554], ["H", "1a", 0.2671, 0.7283, 0.1084], ["H", "1a", 0.3376, 0.195, 0.0709], ["H", "1a", 0.3416, 0.8317, 0.2092], ["H", "1a", 0.3696, 0.92, 0.0344], ["H", "1a", 0.4403, 0.1364, 0.2474], ["H", "1a", 0.4493, 0.4483, 0.5108], ["H", "1a", 0.4918, 0.397, 0.8508], ["H", "1a", 0.5226, 0.063, 0.4765], ["H", "1a", 0.5373, 0.4677, 0.678], ["H", "1a", 0.5442, 0.5207, 0.0208], ["H", "1a", 0.5822, 0.8152, 0.3434], ["H", "1a", 0.6338, 0.7511, 0.8161], ["H", "1a", 0.6342, 0.6529, 0.1839], ["H", "1a", 0.6408, 0.9352, 0.7314], ["H", "1a", 0.7423, 0.5133, 0.958], ["H", "1a", 0.7066, 0.9958, 0.9577], ["H", "1a", 0.7275, 0.9569, 0.1266], ["H", "1a", 0.7373, 0.7181, 0.5505], ["H", "1a", 0.8299, 0.3909, 0.2391], ["H", "1a", 0.8469, 0.235, 0.7067], ["H", "1a", 0.8905, 0.5066, 0.7054], ["H", "1a", 0.8787, 0.975, 0.392], ["H", "1a", 0.9598, 0.9033, 0.6199], ["H", "1a", 0.9483, 0.1548, 0.1693], ["H", "1a", 0.9822, 0.2911, 0.449], ["H", "1a", 0.9402, 0.9047, 0.8461], ["H", "1a", 0.9633, 0.745, 0.9979], ["Co", "1a", 0.1058, 0.2182, 0.8755], ["C", "1a", 0.0211, 0.9929, 0.4101], ["C", "1a", 0.0174, 0.8625, 0.9341], ["C", "1a", 0.0673, 0.9524, 0.5393], ["C", "1a", 0.0816, 0.9383, 0.1277], ["C", "1a", 0.0917, 0.0951, 0.1669], ["C", "1a", 0.154, 0.0583, 0.3033], ["C", "1a", 0.1796, 0.4937, 0.6189], ["C", "1a", 0.1996, 0.5724, 0.8158], ["C", "1a", 0.2488, 0.977, 0.5632], ["C", "1a", 0.277, 0.8499, 0.118], ["C", "1a", 0.3015, 0.4179, 0.5238], ["C", "1a", 0.3351, 0.0835, 0.3281], ["C", "1a", 0.3818, 0.0422, 0.4576], ["C", "1a", 0.4487, 0.388, 0.7591], ["C", "1a", 0.4872, 0.2076, 0.7664], ["C", "1a", 0.6735, 0.7022, 0.364], ["C", "1a", 0.6997, 0.6111, 0.276], ["C", "1a", 0.7295, 0.2105, 0.0077], ["C", "1a", 0.761, 0.6479, 0.4809], ["C", "1a", 0.7831, 0.0288, 0.0272], ["C", "1a", 0.8111, 0.463, 0.307], ["C", "1a", 0.8755, 0.501, 0.511], ["C", "1a", 0.8977, 0.4075, 0.4242], ["C", "1a", 0.972, 0.4474, 0.6368], ["O", "1a", 0.1993, 0.2107, 0.0632], ["O", "1a", 0.3529, 0.1135, 0.8174], ["O", "1a", 0.5661, 0.2499, 0.0506], ["O", "1a", 0.6442, 0.5935, 0.9771], ["O", "1a", 0.6492, 0.1562, 0.7293], ["O", "1a", 0.6567, 0.8234, 0.7257], ["O", "1a", 0.8514, 0.3141, 0.9456], ["O", "1a", 0.9789, 0.272, 0.6977]], "relaxed_in": "r²SCAN+rVV10", "before_relaxation": {"source": "a measured one from the Crystallography Open Database", "space_group": "P1", "cell": {"a": 7.213, "b": 9, "c": 10.936, "alpha": 71.21, "beta": 81.26, "gamma": 81.49}, "sites": [["N", "1a", 0, 0, 0], ["N", "1a", 0.2303, 0.4355, 0.7586], ["H", "1a", 0.0087, 0.8718, 0.2013], ["H", "1a", 0.0387, 0.6078, 0.8113], ["H", "1a", 0.1607, 0.5958, 0.5863], ["H", "1a", 0.1667, 0.8618, 0.9093], ["H", "1a", 0.1967, 0.5198, 0.9043], ["H", "1a", 0.2507, 0.4568, 0.4493], ["H", "1a", 0.2697, 0.6548, 0.7603], ["H", "1a", 0.2747, 0.9528, 0.6333], ["H", "1a", 0.2897, 0.2928, 0.5643], ["H", "1a", 0.2907, 0.7518, 0.1053], ["H", "1a", 0.3247, 0.1908, 0.0663], ["H", "1a", 0.3557, 0.8488, 0.1933], ["H", "1a", 0.3607, 0.9448, 0.0263], ["H", "1a", 0.4177, 0.1298, 0.2503], ["H", "1a", 0.4377, 0.4368, 0.5203], ["H", "1a", 0.4637, 0.3898, 0.8423], ["H", "1a", 0.4847, 0.0638, 0.4643], ["H", "1a", 0.5047, 0.4658, 0.6803], ["H", "1a", 0.5627, 0.5388, 0.0503], ["H", "1a", 0.5997, 0.8038, 0.3433], ["H", "1a", 0.6067, 0.7848, 0.8133], ["H", "1a", 0.6497, 0.6508, 0.2003], ["H", "1a", 0.6647, 0.9308, 0.7433], ["H", "1a", 0.7037, 0.5168, 0.9563], ["H", "1a", 0.7327, 0.9888, 0.9673], ["H", "1a", 0.7407, 0.9828, 0.1213], ["H", "1a", 0.7477, 0.7038, 0.5443], ["H", "1a", 0.8367, 0.3878, 0.2643], ["H", "1a", 0.8527, 0.2338, 0.7063], ["H", "1a", 0.8857, 0.4908, 0.6973], ["H", "1a", 0.9027, 0.9918, 0.3963], ["H", "1a", 0.9637, 0.9388, 0.6033], ["H", "1a", 0.9647, 0.1508, 0.1693], ["H", "1a", 0.9747, 0.2938, 0.4463], ["H", "1a", 0.9777, 0.9038, 0.8653], ["H", "1a", 0.9967, 0.7838, 0.9843], ["Co", "1a", 0.1045, 0.2216, 0.8759], ["C", "1a", 0.027, 0.9957, 0.4056], ["C", "1a", 0.0351, 0.876, 0.9341], ["C", "1a", 0.0744, 0.9572, 0.5307], ["C", "1a", 0.092, 0.9502, 0.1243], ["C", "1a", 0.0926, 0.0996, 0.1644], ["C", "1a", 0.1546, 0.0619, 0.2987], ["C", "1a", 0.1663, 0.4866, 0.6244], ["C", "1a", 0.176, 0.565, 0.8165], ["C", "1a", 0.2485, 0.9815, 0.5524], ["C", "1a", 0.2895, 0.8666, 0.1125], ["C", "1a", 0.2961, 0.4162, 0.5285], ["C", "1a", 0.3286, 0.0866, 0.3212], ["C", "1a", 0.3752, 0.0454, 0.4485], ["C", "1a", 0.4356, 0.3873, 0.7606], ["C", "1a", 0.4857, 0.2138, 0.7679], ["C", "1a", 0.6862, 0.6956, 0.3681], ["C", "1a", 0.7079, 0.6065, 0.2857], ["C", "1a", 0.7308, 0.2121, 0.0076], ["C", "1a", 0.7669, 0.6421, 0.4837], ["C", "1a", 0.7952, 0.0368, 0.0263], ["C", "1a", 0.8104, 0.4593, 0.3203], ["C", "1a", 0.8732, 0.4954, 0.5172], ["C", "1a", 0.8927, 0.4038, 0.4348], ["C", "1a", 0.9652, 0.442, 0.6417], ["O", "1a", 0.1973, 0.2098, 0.0624], ["O", "1a", 0.3557, 0.1232, 0.8137], ["O", "1a", 0.5665, 0.2469, 0.0484], ["O", "1a", 0.6297, 0.5961, 0.9785], ["O", "1a", 0.6502, 0.1658, 0.7348], ["O", "1a", 0.6694, 0.8352, 0.7316], ["O", "1a", 0.8475, 0.311, 0.9488], ["O", "1a", 0.9775, 0.2732, 0.7007]]}}, "values": {"formation_energy_eV_per_atom": -0.329, "energy_above_hull_meV_per_atom": 138, "cohesive_energy_eV_per_atom": 4.65, "band_gap_eV": 1.93, "gap_is_direct": false, "least_direct_gap_eV": 1.94, "density_g_per_cm3": 1.46, "volume_Å3_per_atom": 8.62, "magnetic_order": "ferromagnetic", "kind_of_order_is_decided_in_this_method": false, "net_moment_μB_per_formula_unit": 3.0, "covalent_groups_of_non_metals_per_formula_unit": {"C12H16NO3": 2, "H2O": 2}, "dimensions_of_bonding": 0, "is_polar": true, "nearest_neighbours_Å": {"H–O": 0.97, "H–C": 1.08, "C–O": 1.25, "C–C": 1.39, "N–C": 1.47, "Co–O": 2.01}, "neighbours": {"N1 and N2": "3 C at 1.47 to 1.51 Å and 1 Co at 2.17 Å", "H1, H2, H3, H4, H5, H6, H7, H8, H9, H10, H12, H13, H14, H15, H16, H17, H18, H20, H22, H25, H26, H27, H28, H30, H31, H32, H33, H34, H35 and H36": "1 C at 1.08 to 1.10 Å", "H11 and H29": "1 O at 0.99 to 1.00 Å, facing 1 O at 1.58 to 1.70 Å (O–H···O 157 to 173°)", "H19": "1 O at 0.97 Å, facing 1 O at 2.23 Å (O–H···O 124°)", "H21, H23 and H24": "1 O at 0.97 to 0.98 Å, facing 1 O at 1.83 to 1.89 Å (O–H···O 159 to 171°)", "Co": "4 O at 2.01 to 2.18 Å and 2 N at 2.17 Å [CoO₄N₂ octahedron, angles 79 to 105°]", "C1, C3, C9, C12, C13, C16, C17, C19, C21 and C23": "1 H at 1.08 to 1.09 Å and 2 C at 1.39 to 1.40 Å (C–C–C 120 to 121°)", "C2 and C8": "3 H at 1.09 to 1.10 Å and 1 N at 1.47 Å", "C4 and C7": "1 H at 1.10 Å, 1 N at 1.50 to 1.51 Å and 2 C at 1.52 to 1.54 Å", "C5 and C24": "1 H at 1.09 to 1.10 Å, 1 O at 1.43 Å and 2 C at 1.51 to 1.54 Å", "C6 and C22": "3 C at 1.39 to 1.51 Å", "C10 and C11": "3 H at 1.09 Å and 1 C at 1.52 Å", "C14 and C20": "2 H at 1.09 to 1.10 Å (107° apart), 1 N at 1.47 Å and 1 C at 1.52 Å (N–C–C 112 to 114°)", "C15 and C18": "2 O at 1.25 to 1.27 Å (123 to 124° apart) and 1 C at 1.52 Å", "O1 and O8": "1 H at 0.99 to 1.00 Å, 1 C at 1.43 Å and 1 Co at 2.11 to 2.18 Å (C–O–Co 108°)", "O2 and O7": "1 C at 1.27 Å and 1 Co at 2.01 to 2.06 Å (C–O–Co 116 to 117°)", "O3 and O5": "1 C at 1.25 Å", "O4 and O6": "2 H at 0.97 to 0.98 Å (100 to 106° apart)"}, "lowest_mixture_of_other_formulas": [{"formula": "C", "share_of_atoms": 0.289}, {"formula": "H2O", "space_group": "R-3", "share_of_atoms": 0.254, "formation_energy_eV_per_atom": -1.067, "structure_is_from": "the Materials Project"}, {"formula": "CH4", "space_group": "I-43m", "share_of_atoms": 0.246, "formation_energy_eV_per_atom": -0.258, "structure_is_from": "the Materials Project"}, {"formula": "NH3·H2O", "space_group": "Pbca", "share_of_atoms": 0.197, "formation_energy_eV_per_atom": -0.675}, {"formula": "Co", "share_of_atoms": 0.014}], "energy_above_that_mixture_meV_per_atom": 138}, "measured": ["The calculation began from the structure of COD 7005757 (Dalton Transactions, 2007, doi:10.1039/b705195f)."], "notes_on_the_results": {"notes": ["DFT reaches this structure both by itself and after a learned potential has taken the relaxation's first steps. No distortion of lower symmetry was looked for, except any that an order of spins or orbitals brings, so the crystal may be unstable against one.", "Another state ties with parallel spins, which are shown by convention.", "Its volume ends 7% smaller than in the measured structure from which it began. The calculation leaves out thermal and zero-point expansion.", "The strongest bonds, judged by their lengths, form separate CoC₂₄O₆N₂H₃₂ and H₂O groups, and the shortest contact between those is H–O at 1.58 Å. That joins two of one kind of part, and not parts of different kinds. Between atoms other than H it is O–O at 2.57 Å.", "The magnetic order is undecided, since the lowest states are too close to rank with confidence. The spins lie 7.1 Å or more apart and hardly couple, so they would be paramagnetic at all but the lowest temperatures.", "The band gap is indirect, from the zone-boundary point k = (0, 0.5, 0) to the zone-boundary point k = (0.5, 0.5, 0). Both edges of the gap belong to the minority spin. The least direct gap within one spin lies at the zone-boundary point k = (0, 0.5, 0). Here k is in the reciprocal axes of the conventional cell."]}, "run_times": {"relaxation_and_ground_state": ["The learned potential PET-OMat, first guess at the structure, which DFT may not use (71 atoms): 1.7 min on 4 vCPUs (AMD EPYC).", "r²SCAN+rVV10 single point, 19 runs: from 12 s (71 atoms, 12 k-points, light settings) to 2.1 min (71 atoms, 72 k-points, spin-polarised) on 16 vCPUs, summing to 10 min.", "r²SCAN+rVV10 relaxation, 8 runs (spin-polarised): from 46 s (71 atoms, 18 k-points, 2 steps) to 2.4 min (71 atoms, 18 k-points, 13 steps) on 16 vCPUs (AMD EPYC), summing to 12 min.", "r²SCAN+rVV10 single point with band energies, 2 runs (71 atoms, 72 k-points, spin-polarised): 2.3 min (bands at 96 k-points) and 2.6 min (bands at 69 k-points) on 16 vCPUs (AMD EPYC).", "Together these used 7.4 vCPU-hours."]}}